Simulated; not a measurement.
{"formula": "Cs3Mg2CoH9", "space_group": "C2/m", "property": "magnetic ground state among collinear orders", "method": {"name": "r²SCAN", "program": "dft", "known_error": "On metals of V to Ni other than oxides and halides in our tests, it told rightly whether a magnet has a net moment or is an antiferromagnet in 82 of 96, made strong magnets' net moments 14% too large on average, and gave moments to 13 of 22 that have no magnetic order. Its competing phases and elements may have used any of our builds. Put on one zero, their energies agreed within 0.13 meV per atom in nine of ten, but about one magnetic run in fifty ended in another state."}, "notes": ["The moments are spins alone, and a site's is that within a sphere whose radius is about 0.4 of its atom's shortest bond.", "Plain r²SCAN's moments in the antiferromagnetic metals that we tested were about right where the measured ones are large, but 1 to 2 μB too high where those are about 2 μB or less. Plain r²SCAN also gives moments, small or large, to many metals that have no magnetic order."], "caution": "Some of these results are doubtful; see the notes after them.", "structure": {"cell": {"a": 10.858, "b": 6.201, "c": 7.888, "beta": 116.83}, "sites": [["Cs", "2a", 0, 0, 0], ["Cs", "4i", 0.2143, 0, 0.6303], ["Mg", "4i", 0.376, 0, 0.1488], ["Co", "2d", 0, 0.5, 0.5], ["H", "2b", 0, 0.5, 0], ["H", "4e", 0.25, 0.25, 0], ["H", "4i", 0.3201, 0, 0.3502], ["H", "8j", 0.0153, 0.3193, 0.3664]], "relaxed_in": "r²SCAN", "starting_structure": "a calculated one, made by putting other elements into a structure from the Materials Project or the Crystallography Open Database and relaxing it with the learned potential PET-OMat"}, "values": {"magnetic_order": "antiferromagnetic", "kind_of_order_is_decided_in_this_method": false, "net_moment_μB_per_formula_unit": 0.0, "site_moments_μB": {"Co": [0.64, -0.64]}, "list_of_orders_from_another_structure_or_filling": [{"order": "spins opposed in none of the Co–Co pairs at 6.24 Å and all at 7.89 Å", "energy_meV_per_magnetic_atom": -4.2}, {"order": "parallel spins", "energy_meV_per_magnetic_atom": 0}, {"order": "the ground state's order (spins opposed in 2/3 of the Co–Co pairs at 6.24 Å and 2/3 at 7.89 Å)", "energy_meV_per_magnetic_atom": 4.4}, {"order": "spins opposed in 2/3 of the Co–Co pairs at 6.24 Å and half at 7.89 Å", "energy_meV_per_magnetic_atom": 11.5}]}, "ground_state": {"method": "r²SCAN", "program": "dft", "energy_above_hull_meV_per_atom": 15}, "notes_on_the_results": {"notes": ["By their coarse meshes of k-points, the list's energies can be several meV off.", "The runs in the list of orders had another structure, spin state or filling of the orbitals than the ground state, so their energies don't measure the coupling of its spins.", "The crystal's relaxation began in space group R-3m with 15 atoms in the primitive cell, and didn't keep that symmetry.", "The magnetic order is undecided, since the lowest states are too close to rank with confidence. One of them has a net moment of 1.0 μB per formula unit, and the values are for another. Spins are parallel out to 6.20 Å, and opposed in all of the Co–Co pairs at 6.25 Å and in none at 7.89 Å. The spins form alternating (100) layers, 4.8 Å apart. With its spins parallel, the net moment is 1.00 μB per formula unit, which counts the spin outside the spheres too.", "This is the lowest state found from six collinear starts. The list's distances and energies, per Co, are from rougher runs with fewer k-points, on the structure to which parallel spins first relaxed. With the two compared states relaxed and with the full k-points, this state lies 1.2 meV per Co below parallel spins. The order that is lowest in the list was relaxed too, and ended clearly higher. The list leaves out further states, from +18.6 up.", "Parallel spins gain 30 meV per Co by a distortion that changes the crystal's symmetry, to which an opposed order led, and the comparison allows for that.", "The ground state's bands, in r²SCAN, touch or overlap only slightly, and that functional can close a real gap."]}}